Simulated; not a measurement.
{"formula": "RbCuBr3", "space_group": "I4/mmm", "property": "plasma frequency and Fermi velocity", "method": {"name": "r²SCAN+U+rVV10 (U = 3 eV on Cu)", "program": "The DFT code and BoltzTraP2 26.3.1", "known_error": "In our tests on 28 metals, its plasma frequencies missed the measured ones by 13% in the median and were mostly too high, most of all in the magnets Fe and FeSn, at 1.7 and 2.6 times the measured."}, "notes": ["BoltzTraP2 interpolated the bands from 480 irreducible k-points. The sums over the Fermi surface are at 300 K, without spin–orbit coupling. The plasma frequency is Drude's, unscreened. All electrons are taken to have one mean free path λ, which isn't calculated. Correlations that make electrons heavier are left out."], "caution": "Some of these results are doubtful; see the notes after them.", "structure": {"cell": {"a": 7.235, "c": 10.702}, "sites": [["Rb", "4d", 0, 0.5, 0.25], ["Cu", "2a", 0, 0, 0], ["Cu", "2b", 0, 0, 0.5], ["Br", "4e", 0, 0, 0.2193], ["Br", "8h", 0.2665, 0.2665, 0]], "relaxed_in": "r²SCAN+U+rVV10 (U = 3 eV on Cu)", "starting_structure": "a calculated one from the Open Quantum Materials Database"}, "values": {"plasma_frequency_eV": 0.56, "rms_fermi_velocity_1e5_m_per_s": 2.29, "resistivity_times_mean_free_path_1e-16_ohm_m2": 405, "lowest_plasma_frequency_eV": 0.25, "highest_plasma_frequency_eV": 0.66, "resistivity_times_mean_free_path_along_best_axis_1e-16_ohm_m2": 302, "resistivity_times_mean_free_path_along_worst_axis_1e-16_ohm_m2": null}, "ground_state": {"method": "r²SCAN+U+rVV10", "program": "dft", "energy_above_hull_meV_per_atom": 0, "magnetic_order": "none"}, "notes_on_the_results": {"notes": ["The plasma frequency is 0.66 eV in the ab plane and 0.25 along c, with a root mean square of 0.56. On their own k-mesh, these sums have 0.064 states per eV and atom at the Fermi level.", "The resistivity times λ is 302 × 10⁻¹⁶ Ω m² in the ab plane and 1300 along c, with a harmonic mean of 405. A product of over 999 isn't given as a value, since it is only rough, and the k-mesh's noise can make it far too low.", "In this method it has few carriers, whose number rests on a slight overlap of the bands, so these figures are only rough.", "The remaining notes are on the crystal's structure and ground state.", "The crystal comes out as a metal with its U, which suits insulators: a U favours moments, and an order of charges or orbitals that would open a gap can be missed."]}, "run_times": {"this_property": ["r²SCAN+U+rVV10 single point with band energies, 7 runs (10 atoms, 7×7×7 k-mesh): from 10 s (bands at 180 k-points) to 26 s (bands at 320 k-points) on 16 vCPUs, summing to 2.2 min.", "BoltzTraP2, band interpolation and Boltzmann transport, 4 runs (10 atoms, 5 bands): from 3 s (40 irreducible k-points) to 3 s (480 irreducible k-points) on 4 vCPUs (AMD EPYC), summing to 12 s.", "Together these used 37 vCPU-minutes."]}}